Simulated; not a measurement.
{"formula": "NiRuAs4", "space_group": "P2/m", "property": "Mössbauer parameters", "of": {"nucleus": "99Ru"}, "method": {"name": "r²SCAN", "program": "dft", "known_error": "In our tests its isomer shifts missed 11 measured ones by 0.06 mm/s on average, of a range of 1.9."}, "notes": ["The parameters are for atoms at rest. Velocities are for the γ ray of 89.4 keV. The coupling is eQVzz, for the excited level's tabulated quadrupole moment Q of +231 mb (Stone, IAEA, INDC(NDS)-0833, 2021).", "The hyperfine field rests on the calculated magnetic order, leaves out its orbital and dipolar parts, which can be as large, and isn't given as a value. In our tests on two oxides, with parallel spins, it was 0.9 and 2.9 times the measured one.", "The isomer shift is against Ru metal, from the density at the nucleus by a straight line that is fitted to the measured shifts of 11 sites. Four of those are complex ions, which we calculated in salts of our own choice. We haven't compared this nucleus's calculated couplings with measured ones.", "The gradients are those of the magnetic state, whose order, uneven filling of the orbitals or slight distortion can give a site a gradient or an asymmetry that the structure's symmetry forbids.", "The gradient at Ru depends on how its open d shell is filled, which spin–orbit coupling, left out here, can change. In our tests on four salts of Fe with nearly degenerate d orbitals, the splittings were mostly 1.6 to 3 times too large."], "caution": "The crystal's structure or ground state is in some doubt; see the notes after the results.", "structure": {"cell": {"a": 5.196, "b": 3.189, "c": 6.025, "beta": 90.07}, "sites": [["Ni", "1a", 0, 0, 0], ["Ru", "1h", 0.5, 0.5, 0.5], ["As", "2m", 0.1751, 0, 0.6364], ["As", "2n", 0.3117, 0.5, 0.1277]], "relaxed_in": "r²SCAN", "starting_structure": "a calculated one, made by putting other elements into a structure from the Materials Project or the Crystallography Open Database and relaxing it with the learned potential PET-OMat"}, "values": {"sites": {"Ru": {"isomer_shift_mm_per_s": -0.4, "quadrupole_coupling_mm_per_s": 1.04, "Vzz_1e21_V_per_m2": 13.4, "asymmetry": 0.67, "Vzz_axis": "along b", "contact_hyperfine_field_T": null}}}, "ground_state": {"method": "r²SCAN", "program": "dft", "energy_above_hull_meV_per_atom": 42, "magnetic_order": "ferromagnetic", "kind_of_order_is_decided_in_this_method": false}, "notes_on_the_results": {"notes": ["At Ru the calculation gives a contact hyperfine field of −3.0 T, counted as positive along the crystal's net spin moment.", "By Löwdin's projections, Ru's d orbitals hold 7.41 electrons, and dxy + dx²−y² − (dxz + dyz)/2 − dz² is +0.14, with z along the axis of Vzz. These counts move charge from anions to cations, so they compare only between sites with like neighbours, and to about 0.03 electron. A positive imbalance makes Vzz more positive, but uneven p orbitals, which aren't counted, often outweigh it.", "The remaining notes are on the crystal's structure and ground state.", "The magnetic order is undecided, since the lowest states are too close to rank with confidence. DFT often gives a metal weak moments that the real one lacks, so this one's may not be real.", "The ground state leaves out spin–orbit coupling, which is strong on Ru, and can change or remove the moments, and with them the order and any gap."]}, "run_times": {"this_property": ["r²SCAN single point with electric field gradients, 2 runs (6 atoms, spin-polarised): 1.7 min (1,836 k-points) and 2.7 min (3,808 k-points) on 16 vCPUs (AMD EPYC).", "r²SCAN single point (6 atoms, 864 k-points, spin-polarised): 63 s on 16 vCPUs (AMD EPYC).", "Together these used 88 vCPU-minutes."]}}